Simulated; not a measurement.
{"formula": "Hg2SO4", "space_group": "P2/c", "property": "a structure, formation energy and energy above competing phases from up to four learned potentials", "method": {"name": "a look by learned potentials, starting from the crystal as relaxed in r²SCAN+rVV10", "program": "UPET 0.3.1; MACE 0.3.16; ASE 3.30", "run_in": "the learned potential PET-MAD", "as_run": ["Learned potentials relaxed the crystal again, with its symmetry kept, so the structure and all values here come from their relaxations and not from DFT's. They give no moments and no gap. This is PET-MAD's structure."], "in_general": "Up to four learned potentials, and not DFT, relax the crystal, its elements and its likeliest competing phases: PET-MAD 1.6 and PET-OMATPES, which learned r²SCAN, and PET-OMat and MACE-MPA-0, which learned PBE. The first that suits it gives the values. None has dispersion or tells magnetic orders apart. For nine in ten dense, nonmagnetic crystals, volume was within 1% of r²SCAN's, and energy above competing phases within 25 meV per atom. ASE relaxes each structure, and our own scripts compare their energies. A gas is taken as a solid, with a fixed correction to r²SCAN's gas in the potentials that learned that functional.", "caveats": ["This crystal's bonds form no network in three dimensions. If its parts are held together only weakly, the volume can be far off, since the energy then changes little with the gaps between them and no potential has dispersion."]}, "notes": ["potential | learned from | space group | volume (Å³ per atom) | formation energy (eV per atom) | height above the lowest mixture (meV per atom)", "This crystal's bonds form no network in three dimensions. If its parts are held together only weakly, the volume can be far off, since the energy then changes little with the gaps between them and no potential has dispersion.", "Fixed settings of the potentials' relaxations of a crystal and its competing phases, unless a run says otherwise: BFGS moves the atoms and the cell together, in steps of up to 0.15 Å, until the forces are under 0.003 eV/Å or ten energies in a row lie within 0.04 meV per atom. It stops after 300 steps, or fewer in a cell of over 20 atoms, and has then settled only if its energy moved by under 2 meV per atom in the last fifth of those steps."], "values": {"volume_in_a_learned_potential_at_its_own_relaxed_structure_in_Å³_per_atom": 16.97, "formation_energy_in_a_learned_potential_at_its_own_relaxed_structures_in_eV_per_atom": -1.046, "energy_above_competing_phases_in_a_learned_potential_at_its_own_relaxed_structures_in_meV_per_atom": -74}, "structure": {"cell": {"a": 6.309, "b": 4.366, "c": 8.332, "beta": 92.38}, "sites": [["Hg", "4g", 0.3089, 0.061, 0.0267], ["S", "2e", 0, 0.4402, 0.25], ["O", "4g", 0.0025, 0.2343, 0.1043], ["O", "4g", 0.1961, 0.3811, 0.7595]], "relaxed_in": "r²SCAN+rVV10", "starting_structure": "a measured one from the Crystallography Open Database"}, "notes_on_the_results": {"notes": ["Learned potentials relaxed the crystal again, with its symmetry kept, so the structure and all values here come from their relaxations and not from DFT's. They give no moments and no gap. This is PET-MAD's structure.", "Relaxed Hg₂SO₄: space group P2/c, 14 atoms in the primitive cell, 16.97 Å³ per atom, 6.95 g/cm³", "{\"group\": \"P2/c\", \"cell\": {\"a\": 6.318, \"b\": 4.444, \"c\": 8.466, \"beta\": 91.6}, \"sites\": [[\"Hg\", \"4g\", 0.3104, 0.071, 0.0275], [\"S\", \"2e\", 0, 0.4365, 0.25], [\"O\", \"4g\", 0.0041, 0.2335, 0.1061], [\"O\", \"4g\", 0.1958, 0.3884, 0.7591]]}", "Neighbours: Hg has 3 O (1 at 2.19, 1 at 2.63 and 1 at 2.75 Å) and 1 Hg at 2.53 Å [HgO₃, with angles of 69, 74 and 82°; 1 more O at 2.94 Å]. S has 4 O (2 at 1.46 and 2 at 1.52 Å). O1 has 1 S at 1.52 Å and 2 Hg at 2.19 and 2.63 Å. O2 has 1 S at 1.46 Å and 1 Hg at 2.75 Å (S–O–Hg 121°).", "The strongest bonds, judged by their lengths, form chains, and the shortest contact between those is Hg–O at 2.63 Å.", "PET-MAD | r²SCAN | P2/c | 16.97 | −1.046 | −74", "PET-OMATPES | r²SCAN | P2/c | 16.84 | −1.023 | −66", "PET-OMat | PBE | P2/c | 18.36 | −0.941 | −78", "MACE-MPA-0 | PBE | P2/c | 18.17 | −0.894 | −81", "Each potential's energies are on its own scale. It relaxed the elements too, and the listed phases that were likeliest to compete: 4 compounds of other formulas. In PET-MAD the energy above these competing phases is −74 meV per atom, which is the height above the mixture.", "In PET-MAD, PET-OMATPES and MACE-MPA-0, the lowest mixture is 86% HgSO₄ (from the Materials Project, space group Pmn2_1) and 14% elemental Hg (space group R-3m), by atoms. In PET-OMat, it is 86% HgSO₄ (from OQMD, space group C2/c) and 14% elemental Hg (space group R-3m), by atoms.", "Relaxing the crystal took 22 steps in PET-MAD, 24 steps in PET-OMATPES (from PET-MAD's result), 38 steps in PET-OMat and 33 steps in MACE-MPA-0."]}, "run_times": {"this_calculation": ["The learned potentials MACE-MPA-0, PET-MAD, PET-OMat and PET-OMATPES, relaxation in each, 10 runs: from 26 s (3 atoms) to 1.9 min (32 atoms) on 4 vCPUs (AMD EPYC), summing to 8.1 min."]}}